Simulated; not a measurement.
{"formula": "Ag3Cu3P2S8", "space_group": "P1", "property": "point defect", "of": {"defect": "interstitial S"}, "method": {"name": "DD-RSH-CAM supercell at one k-point, with the atoms held where r²SCAN left them after a search in PBEsol, and corrected for its size", "program": "VASP 6.6.1, with our DFT code for the band gap and the permittivities, and pydefect 0.10.1 for the correction", "known_error": "This sort of defect wasn't checked systematically, but donors' levels deeper than 0.1 eV were 0.4 eV from measured ones on average, and anion vacancies' 0.2 eV."}, "notes": ["Charges from +2 to −2 were calculated, in a supercell of 64 atoms whose images lie 11.8 Å apart. There, at one mean-value k-point, away from Γ, VASP relaxed 18 defect structures with PBEsol, and then, with r²SCAN, the best at each charge that the defect held. A relaxation stops, often at its first step in the second functional, once it is predicted to gain under 4 meV more in the first or 8 meV in the second, and that gain is counted. One that runs out of steps may have up to 50 meV left. The size correction (after Kumagai and Oba) uses a static permittivity of 9.3 to 9.9 by axis.", "Each charge's spin was chosen at a k-point that splits degenerate levels, and in PBEsol unless another came close there, so a higher one may be the true one. Only its likeliest places were calculated, so a lower one may have been missed. Only the nearest neighbours are listed, so longer bonds may be left out.", "The remaining notes are on the crystal's structure and ground state.", "r²SCAN puts Cu's and Ag's filled d levels too high, so such a compound's gap is typically 0.6 to 1.1 eV too narrow, and can close."], "caution": "Some of these results are doubtful; see the notes after them.", "structure": {"cell": {"a": 6.261, "b": 6.365, "c": 7.705, "alpha": 89.59, "beta": 89.63, "gamma": 89.48}, "sites": [["Ag", "1a", 0, 0, 0], ["Ag", "1a", 0.0079, 0.474, 0.7398], ["Ag", "1a", 0.4834, 0.2983, 0.4914], ["Cu", "1a", 0.0023, 0.4863, 0.2464], ["Cu", "1a", 0.4877, 0.8577, 0.7512], ["Cu", "1a", 0.494, 0.8416, 0.2468], ["P", "1a", 0.4944, 0.3482, 0.0019], ["P", "1a", 0.9805, 0.974, 0.4919], ["S", "1a", 0.313, 0.9351, 0.4967], ["S", "1a", 0.3624, 0.5026, 0.2161], ["S", "1a", 0.4001, 0.0326, 1.0012], ["S", "1a", 0.4005, 0.5022, 0.7772], ["S", "1a", 0.821, 0.363, 0.0141], ["S", "1a", 0.8521, 0.8471, 0.7159], ["S", "1a", 0.859, 0.8161, 0.278], ["S", "1a", 0.8894, 0.2846, 0.4752]], "relaxed_in": "r²SCAN", "starting_structure": "a calculated one from the Materials Project"}, "values": {"host_band_gap_eV": 2.78, "stable_charges": [1, 0, -1, -2], "transition_levels": [{"charges": "+1/0", "above_valence_band_eV": 0.73, "below_conduction_band_eV": 2.05}, {"charges": "0/-1", "above_valence_band_eV": 2.46, "below_conduction_band_eV": 0.32}, {"charges": "-1/-2", "above_valence_band_eV": 2.46, "below_conduction_band_eV": 0.32}]}, "ground_state": {"method": "r²SCAN", "program": "our DFT code", "energy_above_hull_meV_per_atom": 6, "magnetic_order": "none"}, "notes_on_the_results": {"notes": ["VASP then ran DD-RSH-CAM on five of the defect's structures and on the perfect cell, with the atoms held. Those are the states that were stable in r²SCAN or might become so, and the hybrid hasn't tested any other charge. The valence-band top is the perfect cell's highest level, moved by r²SCAN's step from its k-point to the true top, and the gap of 2.8 eV is DD-RSH-CAM's by our DFT code. DD-RSH-CAM's share of exact exchange falls from 100% at short range to 13% at long range, which is the inverse of the crystal's electronic permittivity, and is half way between at 0.4 Å. In our tests DD-RSH-CAM gives Cu₂O its measured gap, but makes those of CuCl, CuBr and CuI 0.5 to 0.8 eV too wide.", "As the Fermi level rises through the gap, the defect's charge goes from +1 to 0, then −1, then −2. (+1/0) lies 0.73 eV above the valence-band top and 2.05 eV below the conduction-band bottom. (0/−1) lies 2.46 eV above the valence-band top and 0.32 eV below the conduction-band bottom. (−1/−2) lies 2.46 eV above the valence-band top and 0.32 eV below the conduction-band bottom.", "Counting from the valence-band top, the study from r²SCAN's energies, in HSE06's gap of 2.3 eV, has (+1/0) at 0.70 eV; (0/−2) at 1.90 eV. That puts (+1/0) 1.63 eV and (0/−2) 0.44 eV below HSE06's conduction-band bottom.", "At a charge of −2, it has 1 P at 2.27 Å, 1 Cu at 2.36 Å and 3 Ag at 2.48 to 2.89 Å, and one Ag atom has moved 1.8 Å off its site. At a charge of −1, with one unpaired electron and 71% of the atoms' spin on one Cu, it has 1 P at 2.26 Å, 1 Cu at 2.28 Å and 3 Ag at 2.41 to 2.97 Å, and one Ag atom has moved 1.6 Å off its site. At a charge of 0, it has 1 S at 2.03 Å and 1 P at 2.07 Å, and one S atom has moved 0.9 Å away from it. At a charge of +1, with one unpaired electron and 73% of the atoms' spin on one Cu, it has 1 S at 1.97 Å and 1 P at 2.14 Å, and one S atom has moved 1.1 Å away from it.", "At a charge of +1, DD-RSH-CAM leaves a force of 0.9 eV/Å, net of any in the perfect cell, on an atom, so that state might gain up to some tenths of an eV by relaxing.", "The charge −1 is stable by only 0.01 eV, which is within this method's error, so it may not be stable at all."]}, "run_times": {"this_property": ["Our DFT code, r²SCAN DFPT permittivity and Born charges with their ground state (16 atoms, 54 k-points, further k-points of its own for the field's response): 1.7 min on 16 vCPUs (AMD EPYC).", "Our DFT code, RPA@r²SCAN dielectric matrix at one q-point with its ground state (16 atoms, 2 k-points, 1,281 empty bands, 150 eV screening cutoff): 31 s on 16 vCPUs (AMD EPYC).", "Our DFT code, DD-RSH-CAM single point (16 atoms, 54 k-points): 3.3 min on 32 vCPUs (AMD EPYC).", "Our DFT code, DD-RSH-CAM's screened stand-in single point with band energies (16 atoms, 54 k-points, bands at 4 k-points): 4.5 min on 32 vCPUs (AMD EPYC).", "Our DFT code, r²SCAN single point (16 atoms, 36 k-points): 21 s on 4 vCPUs (AMD EPYC).", "Our DFT code, HSE06 single point with band energies (16 atoms, 54 k-points, bands at 4 k-points): 3.0 min on 32 vCPUs (AMD EPYC).", "Our DFT code, r²SCAN single point with band energies (16 atoms, 64 k-points, bands at 4 k-points): 13 s on 16 vCPUs (AMD EPYC).", "Our DFT code, r²SCAN DFPT Γ-point phonons, permittivity and Born charges with their ground state (16 atoms, 54 k-points, further k-points of its own for the field's response): 3.4 min on 16 vCPUs (AMD EPYC).", "pydefect, finite-size charge corrections, 27 runs: 2 to 4 s each on 4 vCPUs, summing to 71 s.", "Its runs, timed or not, include those on the perfect crystal, and the semilocal search for the defect's structures."]}}